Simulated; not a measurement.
{"formula": "Y3NTe3", "space_group": "Pnma", "property": "electric field gradients and quadrupole couplings", "method": {"name": "r²SCAN+rVV10", "program": "dft", "known_error": "In our tests on 74 crystals, 83 quadrupole couplings of various elements lay typically 10% from the measured ones, and within 25% four times in five, though small ones can be far off."}, "notes": ["The gradients are for atoms at rest. Vzz is the tensor's principal value of largest size. A coupling is the size of eQVzz/h, for the isotope's tabulated quadrupole moment Q (Stone, IAEA, INDC(NDS)-0833, 2021). A site's number counts its element's sites in the structure's order.", "Spin–orbit coupling is left out, which can move the gradients at and beside Te. In our tests it moved some heavy elements' by next to nothing, and Bi's in Bi₂Se₃ by over half.", "The remaining notes are on the crystal's structure and ground state.", "Without spin–orbit coupling, a narrow gap in r²SCAN+rVV10 of a compound of Sb, Te, Hg or Tl can be too wide as well as too narrow.", "With spin–orbit coupling a gap in r²SCAN+rVV10 is usually too narrow, so it needn't be nearer the real one than the gap without."], "caution": "The crystal's structure or ground state is in some doubt; see the notes after the results.", "values": {"sites": {"Y1": {"Vzz_1e21_V_per_m2": -10.1, "asymmetry": 0.27}, "Y2": {"Vzz_1e21_V_per_m2": -8.26, "asymmetry": 0.17}, "Y3": {"Vzz_1e21_V_per_m2": -3.38, "asymmetry": 0.23}, "N": {"Vzz_1e21_V_per_m2": -1.37, "asymmetry": 0.45, "Vzz_axis": "along c (towards a neighbouring Y)", "isotope": "14N", "quadrupole_coupling_size_MHz": 0.677, "highest_NQR_line_MHz": 0.583}, "Te1": {"Vzz_1e21_V_per_m2": -7.33, "asymmetry": 0.34}, "Te2": {"Vzz_1e21_V_per_m2": -4.48, "asymmetry": 0.73}, "Te3": {"Vzz_1e21_V_per_m2": 9.65, "asymmetry": 0.75}}}, "structure": {"cell": {"a": 13.551, "b": 4.118, "c": 13.726}, "sites": [["Y", "4c", 0.0396, 0.25, 0.16], ["Y", "4c", 0.0526, 0.25, 0.6352], ["Y", "4c", 0.1856, 0.25, 0.8499], ["N", "4c", 0.0323, 0.25, 0.7927], ["Te", "4c", 0.1066, 0.25, 0.3997], ["Te", "4c", 0.28, 0.25, 0.179], ["Te", "4c", 0.376, 0.25, 0.4974]], "relaxed_in": "r²SCAN+rVV10", "starting_structure": "a calculated one from the Alexandria database"}, "ground_state": {"method": "r²SCAN+rVV10", "program": "dft", "energy_above_hull_meV_per_atom": 39, "magnetic_order": "none"}, "notes_on_the_results": {"notes": ["By Löwdin's projections, N's p orbital along the axis of Vzz holds 1.43 electrons, and the two across it 1.40 each on average. These counts move charge from anions to cations, so they compare only between sites with like neighbours, and to about 0.03 electron. In our tests an imbalance of under 0.2 electron followed the gradient poorly.", "The remaining notes are on the crystal's structure and ground state.", "The crystal lies 39 meV per atom above another structure of this formula, one from the Materials Project in space group P2_1/c.", "The ground state's band edges weren't searched for again with spin–orbit coupling, so its gap with that may be too wide."]}, "run_times": {"this_property": ["r²SCAN+rVV10 single point with electric field gradients (28 atoms, 48 k-points): 32 s on 16 vCPUs (Intel Xeon).", "r²SCAN+rVV10 single point (28 atoms, 48 k-points): 38 s on 16 vCPUs (Intel Xeon).", "Together these used 19 vCPU-minutes."]}}